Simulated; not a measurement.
{"property": "capture of carriers at a defect's level", "host": "wurtzite GaN", "formula": "GaN", "space_group": "P6_3mc", "defect": "Mg on a site of Ga next to a vacancy of Ga", "symbol": "Mg_Ga–v_Ga", "level": "(-2/-3)", "series": ["Capture at the levels of Mg_Ga–v_Ga in wurtzite GaN", "Capture at the (-2/-3) level of Mg_Ga in wurtzite GaN, alone and with a neighbouring defect", "Capture at the (-2/-3) level of v_Ga in wurtzite GaN, alone and with a neighbouring defect"], "method": "Every value is calculated by DFT, and not measured, in our plane-wave PAW DFT code. Each is under its method's name: the screened hybrid HSE06; DD-r²SCAN, which is r²SCAN with a share of 1/ε∞ = 0.184 of unscreened exact exchange; the middle-range hybrid HISS; or plain r²SCAN, whose gap is too narrow. The cell has 156 sites, on r²SCAN's lattice, with one mean-value k-point and smooth cutoffs centred on 480 eV (HSE06 and HISS) and 510 eV (DD-r²SCAN and r²SCAN). Each charge's start came from a search of many sites, shapes and spins in r²SCAN and HSE06, on an earlier build. HSE06 relaxed those starts. To find two states that a downhill path joins, one charge's structure is then given the other charge and relaxed. Each method relaxed both states at those spins, and followed each along the line through the minima, with closed shells kept unpolarised. Lower electronic states were searched for at both minima's structures, and not at the other points. The points take a looser SCF tolerance than the default, which moved a test's energy by under 0.2 meV. Where the carrier leaves its orbital on the defect, the difference of the two curves is extended as a straight line. Levels have Kumagai and Oba's correction (Phys. Rev. B 89, 195205), and count from that method's own band edges. The ions beyond the cell are added, as a second vibration that a point charge displaces, to the relaxation energies, Huang–Rhys factors, light, barriers and cross-sections. Cross-sections follow Alkauskas, Yan and Van de Walle (Phys. Rev. B 90, 075202), on each method's anharmonic curves. All take HSE06's electron–phonon coupling with the bands within 26 meV of the edge, uncorrected for the cell's charge, and a point charge's Sommerfeld factor at HSE06's harmonic mean mass. That analysis is by our own code. There is no spin–orbit coupling, dispersion term, vibrational entropy or narrowing of the gap by vibrations.", "lab_check": {"result": "This kind missed most of the marks that were set before it was compared with measurements. Only its levels passed. The figures are HSE06's, mostly for Si, Ge and GaN, and no gate oxide or silicon nitride was checked.", "levels": "Passed in HSE06 and DD-r²SCAN, and missed in the other two. 55 of 57 were found, and missed by 0.13 eV on average (10% of the gap), and by up to 0.67. DD-r²SCAN's missed by 0.13, HISS's by 0.18 and r²SCAN's by 0.28. Differences within a host missed by 0.14 eV, which is 90% of their mean size, though those over 0.2 eV had the right sign in 93% of pairs. The only three in oxides (Ga₂O₃ and ZnO) were all about 0.4 eV too shallow (34 to 71% of their depth). HSE06's gaps of GaN and AlN are 8% too narrow, and the other hybrids' 5 to 16% too wide. Oxides' gaps may be further off.", "relaxation_energies": "Missed. 20 were too large by 0.17 eV on average (53% of the measured mean), as an offset and not a factor, and the other hybrids' were larger still. In GaN about 0.07 eV of that comes from how the measured ones are defined. Changes within a host were good to 28%, and those over 0.1 eV had the right sign in 96% of pairs. Ten phonon energies were 37% too low, largely as they leave out the ions beyond the cell.", "light": "Missed. All 16 energies were too low, by 0.45 eV on average (17%; DD-r²SCAN's missed by 12% and HISS's by 11%) and by up to 1.3 in ZnO, though changes over 0.2 eV within a host all had the right sign. Ten widths in GaN were within 11% on average, but their order was unreliable.", "cross_sections": "Missed badly. 30 of 44 got a value. The 16 that release under three times their relaxation energy were off by a median factor of 10, and by up to 10⁵. The other 14 were off by a median factor of about 6,000, and by up to 10¹⁰ or more, nearly all too low, as were all 7 at attractive centres.", "barriers": "Missed. The cross-sections' own had a value for only 11, which missed by 0.02 eV on average, or as much as their size. Of the 16 classical barriers on the curves, 8 were under 0.1 eV, and the rest were 0.12 to 2.3 eV. So a high barrier or a small cross-section here doesn't show that the real capture is slow."}, "known_error": "A random sample, of 69 levels of 25 defects, was repeated in HSE06 in a cell about twice as large, at one k-point. In gaps over 2 eV the levels moved by 0.3% of the gap on average, the relaxation energies by 1.5% of their mean and the barriers by 5% of theirs. In narrower gaps those were 1.3%, 7% and 27%, the last mostly in a few cases. Cross-sections typically moved under twofold, but at worst by over 10⁵ (in Ge). By the later, fuller set of those repeats, about one in nine distances between the minima, and one in seven Huang–Rhys factors, moved by 10% or more. Searching 26 crossings in all coordinates changed their barriers by about 20% of their mean, and lowered 5 by over 0.1 eV. In a small cell, VASP's HSE06 repeated 172 sums of the two relaxation energies to 0.3% of their mean in the wider gaps, and to 0.5% in the narrower. In one more it ended in another electronic state, and was 55% higher. A barrier that rests on an extended curve is rough. Searching 61 defects again, with three times the random moves, found a lower state at 7 of their 183 stable charges (4%).", "definitions": "Q is the mass-weighted distance along the straight line from the higher charge's minimum (x = 0) to the lower's (x = 1). A charge's relaxation energy is its energy at the other's structure above its own minimum. Its phonon energy is from the cell's curvature along Q about that minimum, and its Huang–Rhys factor counts the phonons in its relaxation. A barrier on the curves is the least classical energy at which the two states meet, with the carrier at its band's edge. Tunnelling or a crossing off the line can make a real activation energy far lower, and a repulsive centre's field adds to it. Marcus's is (released − λ)²/4λ, for the mean relaxation energy λ, where the two are within twofold. A capture is inverted if it releases more than the final charge's relaxation energy. Light's energies are vertical ones, between the level and that band's edge. They're given where they lie in the gap and both charges keep the carrier on the defect, and don't show that it glows. A width is at half height, for a Gaussian. It takes one vibration along the line for all those in the cell, and so is narrower than they would give wherever soft and stiff ones both take part. A cross-section is for direct capture by many phonons alone, into one final structure, and is the coefficient over √(3kT/m), with the density-of-states mass. It leaves out capture through excited or hydrogen-like states, other vibrations, Auger capture and light, so a real one can be far larger. The carrier is taken to be in its band, though many oxides trap holes by themselves. A host's atom between the sites, with an empty site beside it, has sometimes just swung aside by about 1 Å, with its bonds whole. A small v is a vacancy.", "band_gap_eV": {"HSE06": 3.21, "DD-r²SCAN": 3.69, "HISS": 4.06, "r²SCAN": 2.36}, "level_above_valence_band_eV": {"HSE06": 2.18, "DD-r²SCAN": 2.48, "HISS": 2.63, "r²SCAN": 1.69}, "distance_between_the_minima_u½Å": {"HSE06": 1.73, "DD-r²SCAN": 1.74, "HISS": 1.78, "r²SCAN": 1.49}, "longest_move_of_an_atom_Å": {"HSE06": 0.12, "DD-r²SCAN": 0.12, "HISS": 0.12, "r²SCAN": 0.1}, "part_of_each_relaxation_energy_from_ions_beyond_the_cell_eV": 0.14, "states": [{"charge": -2, "net_spin_μB": 2, "structure_in_HSE06": "One Mg lies on a 4-fold site of Ga, with 4 N at 2.01 to 2.06 Å. A 4-fold site of Ga is empty, 3.18 Å from the Mg.", "relaxation_energy_eV": {"HSE06": 0.56, "DD-r²SCAN": 0.61, "HISS": 0.71, "r²SCAN": 0.36}, "phonon_energy_meV": {"HSE06": 35, "DD-r²SCAN": 36, "HISS": 38, "r²SCAN": 33}, "Huang_Rhys_factor": {"HSE06": 13.0, "DD-r²SCAN": 14.0, "HISS": 16.0, "r²SCAN": 8.3}}, {"charge": -3, "net_spin_μB": 1, "structure_in_HSE06": "One Mg lies on a 4-fold site of Ga, with 4 N at 2.00 to 2.09 Å. A 4-fold site of Ga is empty, 3.14 Å from the Mg.", "relaxation_energy_eV": {"HSE06": 0.65, "DD-r²SCAN": 0.67, "HISS": 0.75, "r²SCAN": 0.49}, "phonon_energy_meV": {"HSE06": 39, "DD-r²SCAN": 39, "HISS": 41, "r²SCAN": 38}, "Huang_Rhys_factor": {"HSE06": 15.0, "DD-r²SCAN": 15.0, "HISS": 16.0, "r²SCAN": 11.0}}], "electron_capture": {"reaction": "Mg_Ga–v_Ga(-2) + e⁻ → Mg_Ga–v_Ga(-3)", "centre": "repulsive", "energy_released_eV": {"HSE06": 1.03, "DD-r²SCAN": 1.21, "HISS": 1.43, "r²SCAN": 0.67}, "barrier_rests_on_an_extended_curve_in": "HSE06 and r²SCAN", "barrier_on_the_curves_eV": {"HSE06": 0.05, "r²SCAN": 0.02}, "Marcus's_barrier_eV": {"HSE06": 0.07, "DD-r²SCAN": 0.12, "HISS": 0.17, "r²SCAN": 0.03}, "emitted_light_eV": {"HSE06": 0.38, "DD-r²SCAN": 0.53, "HISS": 0.68, "r²SCAN": 0.18}, "its_width_at_0_K_eV": {"HISS": 0.45}, "absorbed_light_that_frees_the_carrier_eV": {"HSE06": 1.59, "DD-r²SCAN": 1.82, "HISS": 2.14, "r²SCAN": 1.03}, "direct_multiphonon_cross_section_at_300_K_cm²": {"HSE06": 1e-20, "DD-r²SCAN": 3.3e-21, "HISS": 1.1e-21, "r²SCAN": 2.1e-20}, "its_range_among_the_hybrids_in_decades": 1.0, "in_HSE06": {"coupling_eV_per_u½Å": 0.0023, "coupling_taken_at": "Mg_Ga–v_Ga(-3)", "Sommerfeld_factor_at_300_K": 0.0017, "coefficient_at_300_K_cm³_per_s": 2.6e-13, "cross_section_cm²": {"150 K": 1e-21, "450 K": 3e-20}, "its_activation_energy_near_300_K_eV": 0.08}}, "hole_capture": {"reaction": "Mg_Ga–v_Ga(-3) + h⁺ → Mg_Ga–v_Ga(-2)", "centre": "attractive", "energy_released_eV": {"HSE06": 2.18, "DD-r²SCAN": 2.48, "HISS": 2.63, "r²SCAN": 1.69}, "barrier_rests_on_an_extended_curve_in": "HSE06, DD-r²SCAN, HISS and r²SCAN", "Marcus's_barrier_eV": {"HSE06": 1.03, "DD-r²SCAN": 1.31, "HISS": 1.24, "r²SCAN": 0.94}, "emitted_light_eV": {"HSE06": 1.62, "DD-r²SCAN": 1.87, "HISS": 1.92, "r²SCAN": 1.33}, "its_width_at_0_K_eV": {"HSE06": 0.36, "DD-r²SCAN": 0.39, "HISS": 0.43, "r²SCAN": 0.3}, "absorbed_light_that_frees_the_carrier_eV": {"HSE06": 2.83, "DD-r²SCAN": 3.16, "HISS": 3.38, "r²SCAN": 2.19}, "doubts_on_the_cross_section": "In HSE06 the capture releases over three times its relaxation energy, where one vibration gives far too little, and other routes usually take over. An attractive centre often captures much faster through its hydrogen-like states.", "direct_multiphonon_cross_section_at_300_K_cm²": {"HSE06": 2.3e-23, "DD-r²SCAN": "under 1e-24", "HISS": 4.1e-24, "r²SCAN": 2.2e-22}, "in_HSE06": {"coupling_eV_per_u½Å": 0.027, "coupling_taken_at": "Mg_Ga–v_Ga(-2)", "Sommerfeld_factor_at_300_K": 35.0, "coefficient_at_300_K_cm³_per_s": 2.3e-16, "cross_section_cm²": {"150 K": 6.9e-24, "450 K": 1.7e-22}, "its_activation_energy_near_300_K_eV": 0.09}}, "agreement_between_methods": {"the_level_lies": {"in the gap's upper half": "HSE06, DD-r²SCAN, HISS and r²SCAN"}, "the_lower_barrier_on_the_curves_is": {"the electron's": "HSE06, DD-r²SCAN, HISS and r²SCAN"}, "the_electron's_capture_is": {"inverted": "HSE06, DD-r²SCAN, HISS and r²SCAN"}, "the_hole's_capture_is": {"inverted": "HSE06, DD-r²SCAN, HISS and r²SCAN"}, "range_of_λ_among_the_hybrids_as_percent_of_its_mean": 19}, "atoms_in_HSE06": {"orbital_that_takes_the_carrier": "By Löwdin's projections at x = 0.5 and one k-point, which can make like atoms differ, it has 68% on N7 (mostly p), and 3% on the half of the atoms that is furthest from the defect.", "bonds_and_near_distances_that_change_most_Å_from_-2_to_-3": ["N7–Ga1 1.936 → 1.855", "N7–Ga2 1.936 → 1.855", "Ga3–N7 1.932 → 1.857", "N7–N1 3.637 → 3.569", "N6–N5 3.423 → 3.480", "N1–N6 3.439 → 3.485", "N8–Ga3 1.919 → 1.960", "Ga2–N9 1.933 → 1.970", "N10–Ga1 1.933 → 1.970"], "shortest_distances_between_a_vacancy's_neighbours_Å": ["N–N 3.42 → 3.48 (3.18 in the perfect crystal)", "N–N 3.44 → 3.48 (3.18 in the perfect crystal)", "N–N 3.44 → 3.48 (3.18 in the perfect crystal)", "N–N 3.53 → 3.50 (3.18 in the perfect crystal)", "N–N 3.53 → 3.51 (3.18 in the perfect crystal)", "N–N 3.64 → 3.57 (3.18 in the perfect crystal)"], "columns": "atom | place at x = 0, in Å from the defect's middle | move to x = 1, in Å | moments at x = 0 and 1, in μB | Bader charges likewise", "nearest_atoms": ["Mg1 | -0.82 0.47 1.28 | 0.00 0.00 -0.05 | 0.03 0.02 | 1.69 1.69", "N1 | 0.89 -0.51 0.91 | 0.01 -0.01 0.02 | 0.76 0.76 | -1.32 -1.32", "N2 | -2.46 -0.53 0.65 | -0.01 0.00 -0.01 | 0.00 0.00 | -1.81 -1.82", "N3 | -0.77 2.40 0.65 | -0.01 0.01 -0.01 | 0.00 0.00 | -1.81 -1.82", "N4 | -0.78 0.45 3.34 | 0.00 0.00 -0.02 | 0.02 0.02 | -1.79 -1.79", "N7 | -1.01 0.58 -1.99 | 0.07 -0.04 0.06 | 0.75 0.01 | -1.22 -1.67", "Ga1 | -2.42 -0.52 -1.25 | 0.06 0.06 -0.03 | 0.03 0.00 | 1.69 1.68", "Ga2 | -0.75 2.35 -1.25 | -0.02 -0.08 -0.03 | 0.03 0.00 | 1.69 1.68", "Ga3 | -0.75 0.44 -3.90 | -0.01 0.01 0.12 | 0.03 0.00 | 1.69 1.68", "N8 | 0.82 -0.47 -4.51 | -0.01 0.00 0.00 | 0.01 0.00 | -1.68 -1.68", "N9 | 0.84 3.22 -1.93 | -0.01 -0.01 0.00 | 0.00 0.00 | -1.69 -1.70", "N10 | -2.38 -2.33 -1.93 | 0.00 0.01 0.00 | 0.00 0.00 | -1.69 -1.70"]}, "curves_in_HSE06": {"columns": "x | Q in u½Å | the cell's energy in eV above its own minimum, of Mg_Ga–v_Ga(-2) | of Mg_Ga–v_Ga(-3). Brackets mark a point that the curve leaves out, as one charge's electrons are changing their state there or before it, and a dash one that wasn't obtained.", "points": ["-2.47 | -4.27 | 2.586 | –", "-1.79 | -3.09 | 1.390 | –", "-1.16 | -2.01 | 0.595 | –", "-0.56 | -0.97 | 0.141 | (1.135)", "0.00 | 0.00 | 0.000 | 0.504", "0.25 | 0.43 | 0.028 | 0.288", "0.50 | 0.87 | 0.110 | 0.130", "0.75 | 1.30 | 0.244 | 0.033", "1.00 | 1.73 | 0.420 | 0.000", "1.52 | 2.63 | (0.646) | 0.146", "2.05 | 3.54 | – | 0.608", "2.58 | 4.46 | – | 1.407", "3.13 | 5.41 | – | 2.606"]}, "host_crystal": {"primitive_cell_Å": ["3.1839 0.0000 0.0000", "-1.5920 2.7574 0.0000", "0.0000 0.0000 5.1846"], "supercell_matrix": [[3, -1, 1], [-2, -3, 2], [1, -2, -2]], "nearest_image_Å": 12.6, "means_over_directions_in_r²SCAN": {"optical_permittivity": 5.43, "static_permittivity": 9.95, "mean_longitudinal_optical_phonon_meV": 91}, "masses_of_one_band_and_valley_in_HSE06": {"electron": {"density_of_states": 0.2, "harmonic_mean": 0.2}, "hole": {"density_of_states": 1.4, "harmonic_mean": 0.51}}}, "notes_on_the_results": {"notes_with_values_in_HSE06_unless_they_name_another_method": ["In the search for starts this pair at -2 and -3 lay above its separated parts at every Fermi level, so there it isn't bound, and would last only while they can't move."]}, "run_times": ["HSE06 relaxation and search for lower electronic states in our DFT code, 3 runs (155 atoms): 22 to 27 s each on one H100.", "HSE06 in our DFT code: both charges' relaxations, the points of both curves, and the searches for lower electronic states (155 atoms): 217 s on one H100.", "HSE06 relaxation of the perfect supercell, and band edges in the primitive cell, in our DFT code (156 atoms): 19 s on one H200.", "HSE06 electron–phonon couplings with the band edges in our DFT code (155 atoms): 158 s on one H100.", "DD-r²SCAN in our DFT code: both charges' relaxations, the points of both curves, and the searches for lower electronic states (155 atoms): 234 s on one H100.", "DD-r²SCAN relaxation of the perfect supercell, and band edges in the primitive cell, in our DFT code (156 atoms): 17 s on one H200.", "HISS in our DFT code: both charges' relaxations, the points of both curves, and the searches for lower electronic states (155 atoms): 250 s on one H100.", "HISS relaxation of the perfect supercell, and band edges in the primitive cell, in our DFT code (156 atoms): 28 s on one H200.", "r²SCAN in our DFT code: both charges' relaxations, the points of both curves, and the searches for lower electronic states (155 atoms): 1,160 s on 32 vCPUs (AMD EPYC 9755).", "r²SCAN relaxation of the perfect supercell, and band edges in the primitive cell, in our DFT code (156 atoms): 12 s on one H200."]}